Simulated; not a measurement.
{"material": "amorphous Hf₀.₈Nb₀.₂O₂.₁ on 4H-SiC", "family": "amorphous insulators on GaN and silicon carbide", "design": {"channel": "4H-SiC", "host": "Hf", "guest": "Nb", "share": 0.2, "nitrogen": 0}, "what": "one periodic stack of amorphous Hf₀.₈Nb₀.₂O₂.₁ and 4H-SiC(0001), with two interfaces", "formula": "Hf24Nb6C120H24O75Si120", "method": "Quenched from the melt with the learned potential PET-MAD, and partly relaxed in r²SCAN with the channel's inner planes held. The barriers use this stack's line-up, HSE06 edges for the channel, and dielectric-dependent PBE0 edges for the vibrating glass. The channel is two mirrored halves, whose backs are capped with hydrogen and face each other across a gap.", "check_against_measurements": {"summary": "Barriers for holes were compared with 18 photoemission values from three groups, mostly of simple oxides on GaN. A change of insulator within one group's values was 0.63 eV off, against 1.03 eV for predicting no change, but among the metal oxides alone it was hardly better than predicting no change. Barriers for electrons failed the same check (1.6 eV off, no better than no change), and oxynitrides, the interface's own dipole and the other properties are unchecked.", "properties": {"barrier for holes": {"bar": "missed, with an error in a change of 0.63 eV, where 0.5 was allowed and predicting no change gives 1.03", "least_change_taken_as_resolved": "0.65 eV"}}, "failed": {"barrier for electrons": "an error in a change of 1.63 eV, against a bar of 0.50 and 1.60 for predicting no change"}}, "known_limit": "Against 12 measured cases on GaN and SiC, ten of this method's conduction edges were within about 0.8 eV, as often high as low. MgO's was about 3 eV too low, and that of an oxide of Al and Ti 1.5 eV too high. So a change in the barrier for electrons between insulators was no better than predicting none.", "caveats": ["By our own rule, a cell is partly crystallised if its cations' strongest Bragg peak is over half a perfect crystal's. Glassy ones have 0.15 to 0.4 of it, and some lie between.", "The hybrid's gaps of these glasses can miss those of real films by about 2 eV either way. Silica's is 9.9 eV against a measured 8.9 (Afanas'ev and Stesmans, 2000), and MgO's barriers on GaN are 2.3 eV for holes and 0.1 for electrons, against a measured 1.2 and 2.8 (Supardan and colleagues, 2019)."], "against_photoemission": "This very pair wasn't compared. In the check's HfO₂ on 4H-SiC, the insulator's conduction edge over the channel's valence edge is 0.23 eV above one group's measured value, and the barrier for holes is 0.57 eV above one group's measured value. This design may miss by another amount.", "quench_ps": 13.8, "partly_crystallised": false, "strongest_bragg_peak_of_the_cations": 0.196, "barriers_ev": {"electrons": 0.214, "holes": 2.197}, "r2scan_gap_at_one_k_point_ev": 2.244, "largest_force_left_ev_angstrom": 0.752, "structure_from_learned_potential": {"lattice_angstrom": [[9.228, 5.328, 0.0], [-9.228, 5.328, 0.0], [0.0, 0.0, 43.657]], "sites_fractional": [["Si", 0.0043, 0.5087, 0.6276], ["Si", 0.1728, 0.8422, 0.6272], ["Si", 0.0099, 0.013, 0.6308], ["Si", 0.1697, 0.3397, 0.6286], ["Si", 0.3372, 0.6717, 0.628], ["Si", 0.3413, 0.1763, 0.6264], ["Si", 0.5057, 0.5061, 0.6288], ["Si", 0.6732, 0.8398, 0.6269], ["Si", 0.5031, 0.0054, 0.6266], ["Si", 0.6727, 0.3398, 0.6269], ["Si", 0.8356, 0.6727, 0.6287], ["Si", 0.8395, 0.1736, 0.6295], ["C", 0.172, 0.6741, 0.6135], ["C", 0.3376, 0.0064, 0.6127], ["C", 0.1721, 0.1743, 0.6135], ["C", 0.3375, 0.5046, 0.6146], ["C", 0.5042, 0.8379, 0.613], ["C", 0.5071, 0.3414, 0.6132], ["C", 0.6705, 0.6717, 0.6135], ["C", 0.8409, 0.0075, 0.6147], ["C", 0.6719, 0.1718, 0.614], ["C", 0.837, 0.5072, 0.6132], ["C", 0.0034, 0.8409, 0.615], ["C", 0.0032, 0.34, 0.6139], ["Si", 0.1676, 0.6679, 0.5701], ["Si", 0.3337, 0.0007, 0.5697], ["Si", 0.1669, 0.1677, 0.5704], ["Si", 0.3339, 0.5005, 0.5706], ["Si", 0.5004, 0.8337, 0.57], ["Si", 0.5012, 0.335, 0.57], ["Si", 0.6672, 0.6672, 0.5702], ["Si", 0.8352, 0.0016, 0.5707], ["Si", 0.6679, 0.1675, 0.5703], ["Si", 0.8338, 0.5013, 0.5701], ["Si", 0.0002, 0.8349, 0.5708], ["Si", 0.0003, 0.3341, 0.5705], ["C", 0.1667, 0.5, 0.5557], ["C", 0.3333, 0.8333, 0.5557], ["C", 0.1667, 1.0, 0.5557], ["C", 0.3333, 0.3333, 0.5557], ["C", 0.5, 0.6667, 0.5557], ["C", 0.5, 0.1667, 0.5557], ["C", 0.6667, 0.5, 0.5557], ["C", 0.8333, 0.8333, 0.5557], ["C", 0.6667, 1.0, 0.5557], ["C", 0.8333, 0.3333, 0.5557], ["C", 0.0, 0.6667, 0.5557], ["C", 0.0, 0.1667, 0.5557], ["Si", 0.1667, 0.5, 0.5124], ["Si", 0.3333, 0.8333, 0.5124], ["Si", 0.1667, 1.0, 0.5124], ["Si", 0.3333, 0.3333, 0.5124], ["Si", 0.5, 0.6667, 0.5124], ["Si", 0.5, 0.1667, 0.5124], ["Si", 0.6667, 0.5, 0.5124], ["Si", 0.8333, 0.8333, 0.5124], ["Si", 0.6667, 1.0, 0.5124], ["Si", 0.8333, 0.3333, 0.5124], ["Si", 0.0, 0.6667, 0.5124], ["Si", 0.0, 0.1667, 0.5124], ["C", 0.1667, 0.6667, 0.4979], ["C", 0.3333, 0.0, 0.4979], ["C", 0.1667, 0.1667, 0.4979], ["C", 0.3333, 0.5, 0.4979], ["C", 0.5, 0.8333, 0.4979], ["C", 0.5, 0.3333, 0.4979], ["C", 0.6667, 0.6667, 0.4979], ["C", 0.8333, 0.0, 0.4979], ["C", 0.6667, 0.1667, 0.4979], ["C", 0.8333, 0.5, 0.4979], ["C", 0.0, 0.8333, 0.4979], ["C", 0.0, 0.3333, 0.4979], ["Si", 0.1667, 0.6667, 0.4547], ["Si", 0.3333, 0.0, 0.4547], ["Si", 0.1667, 0.1667, 0.4547], ["Si", 0.3333, 0.5, 0.4547], ["Si", 0.5, 0.8333, 0.4547], ["Si", 0.5, 0.3333, 0.4547], ["Si", 0.6667, 0.6667, 0.4547], ["Si", 0.8333, 0.0, 0.4547], ["Si", 0.6667, 0.1667, 0.4547], ["Si", 0.8333, 0.5, 0.4547], ["Si", 0.0, 0.8333, 0.4547], ["Si", 0.0, 0.3333, 0.4547], ["C", 1.0, 0.5, 0.4404], ["C", 0.1667, 0.8333, 0.4404], ["C", 0.0, 0.0, 0.4404], ["C", 0.1667, 0.3333, 0.4404], ["C", 0.3333, 0.6667, 0.4404], ["C", 0.3333, 0.1667, 0.4404], ["C", 0.5, 0.5, 0.4404], ["C", 0.6667, 0.8333, 0.4404], ["C", 0.5, 1.0, 0.4404], ["C", 0.6667, 0.3333, 0.4404], ["C", 0.8333, 0.6667, 0.4404], ["C", 0.8333, 0.1667, 0.4404], ["Si", 1.0, 0.5, 0.397], ["Si", 0.1667, 0.8333, 0.397], ["Si", 0.0, 0.0, 0.397], ["Si", 0.1667, 0.3333, 0.397], ["Si", 0.3333, 0.6667, 0.397], ["Si", 0.3333, 0.1667, 0.397], ["Si", 0.5, 0.5, 0.397], ["Si", 0.6667, 0.8333, 0.397], ["Si", 0.5, 1.0, 0.397], ["Si", 0.6667, 0.3333, 0.397], ["Si", 0.8333, 0.6667, 0.397], ["Si", 0.8333, 0.1667, 0.397], ["C", 0.1667, 0.6667, 0.3826], ["C", 0.3333, 0.0, 0.3826], ["C", 0.1667, 0.1667, 0.3826], ["C", 0.3333, 0.5, 0.3826], ["C", 0.5, 0.8333, 0.3826], ["C", 0.5, 0.3333, 0.3826], ["C", 0.6667, 0.6667, 0.3826], ["C", 0.8333, 0.0, 0.3826], ["C", 0.6667, 0.1667, 0.3826], ["C", 0.8333, 0.5, 0.3826], ["C", 0.0, 0.8333, 0.3826], ["C", 0.0, 0.3333, 0.3826], ["H", 0.1667, 0.6667, 0.3581], ["H", 0.3333, 0.0, 0.3581], ["H", 0.1667, 0.1667, 0.3581], ["H", 0.3333, 0.5, 0.3581], ["H", 0.5, 0.8333, 0.3581], ["H", 0.5, 0.3333, 0.3581], ["H", 0.6667, 0.6667, 0.3581], ["H", 0.8333, 0.0, 0.3581], ["H", 0.6667, 0.1667, 0.3581], ["H", 0.8333, 0.5, 0.3581], ["H", 0.0, 0.8333, 0.3581], ["H", 0.0, 0.3333, 0.3581], ["Si", 0.9939, 0.4984, 0.9997], ["Si", 0.1594, 0.8283, 0.9993], ["Si", 0.9948, 0.9989, 0.9992], ["Si", 0.1617, 0.3304, 0.0017], ["Si", 0.3266, 0.6626, 0.0012], ["Si", 0.3252, 0.1622, 0.9991], ["Si", 0.4926, 0.4964, 0.0002], ["Si", 0.662, 0.831, 0.9988], ["Si", 0.4933, 0.9984, 0.9994], ["Si", 0.6597, 0.3301, 0.0004], ["Si", 0.829, 0.6643, 0.9999], ["Si", 0.8251, 0.164, 0.9988], ["C", 0.1616, 0.6638, 0.0149], ["C", 0.3271, 0.9968, 0.0138], ["C", 0.1607, 0.1632, 0.0147], ["C", 0.3287, 0.4978, 0.0151], ["C", 0.4956, 0.8315, 0.0137], ["C", 0.4933, 0.3299, 0.0141], ["C", 0.6615, 0.6645, 0.0138], ["C", 0.8283, 0.9986, 0.0135], ["C", 0.661, 0.1644, 0.0141], ["C", 0.8273, 0.4973, 0.0146], ["C", 0.9947, 0.8322, 0.0137], ["C", 0.9931, 0.3299, 0.0137], ["Si", 0.1658, 0.6663, 0.0577], ["Si", 0.3323, 0.9994, 0.0572], ["Si", 0.1656, 0.1656, 0.0577], ["Si", 0.3329, 0.4998, 0.0581], ["Si", 0.4995, 0.8333, 0.0573], ["Si", 0.4988, 0.3326, 0.0575], ["Si", 0.666, 0.6665, 0.0573], ["Si", 0.8326, 0.9999, 0.0572], ["Si", 0.6659, 0.1663, 0.0575], ["Si", 0.8324, 0.4997, 0.0576], ["Si", 0.9992, 0.8333, 0.0573], ["Si", 0.9983, 0.3325, 0.0574], ["C", 0.1667, 0.5, 0.072], ["C", 0.3333, 0.8333, 0.072], ["C", 0.1667, 1.0, 0.072], ["C", 0.3333, 0.3333, 0.072], ["C", 0.5, 0.6667, 0.072], ["C", 0.5, 0.1667, 0.072], ["C", 0.6667, 0.5, 0.072], ["C", 0.8333, 0.8333, 0.072], ["C", 0.6667, 1.0, 0.072], ["C", 0.8333, 0.3333, 0.072], ["C", 0.0, 0.6667, 0.072], ["C", 0.0, 0.1667, 0.072], ["Si", 0.1667, 0.5, 0.1153], ["Si", 0.3333, 0.8333, 0.1153], ["Si", 0.1667, 1.0, 0.1153], ["Si", 0.3333, 0.3333, 0.1153], ["Si", 0.5, 0.6667, 0.1153], ["Si", 0.5, 0.1667, 0.1153], ["Si", 0.6667, 0.5, 0.1153], ["Si", 0.8333, 0.8333, 0.1153], ["Si", 0.6667, 1.0, 0.1153], ["Si", 0.8333, 0.3333, 0.1153], ["Si", 0.0, 0.6667, 0.1153], ["Si", 0.0, 0.1667, 0.1153], ["C", 0.1667, 0.6667, 0.1298], ["C", 0.3333, 0.0, 0.1298], ["C", 0.1667, 0.1667, 0.1298], ["C", 0.3333, 0.5, 0.1298], ["C", 0.5, 0.8333, 0.1298], ["C", 0.5, 0.3333, 0.1298], ["C", 0.6667, 0.6667, 0.1298], ["C", 0.8333, 0.0, 0.1298], ["C", 0.6667, 0.1667, 0.1298], ["C", 0.8333, 0.5, 0.1298], ["C", 0.0, 0.8333, 0.1298], ["C", 0.0, 0.3333, 0.1298], ["Si", 0.1667, 0.6667, 0.173], ["Si", 0.3333, 0.0, 0.173], ["Si", 0.1667, 0.1667, 0.173], ["Si", 0.3333, 0.5, 0.173], ["Si", 0.5, 0.8333, 0.173], ["Si", 0.5, 0.3333, 0.173], ["Si", 0.6667, 0.6667, 0.173], ["Si", 0.8333, 0.0, 0.173], ["Si", 0.6667, 0.1667, 0.173], ["Si", 0.8333, 0.5, 0.173], ["Si", 0.0, 0.8333, 0.173], ["Si", 0.0, 0.3333, 0.173], ["C", 1.0, 0.5, 0.1873], ["C", 0.1667, 0.8333, 0.1873], ["C", 0.0, 0.0, 0.1873], ["C", 0.1667, 0.3333, 0.1873], ["C", 0.3333, 0.6667, 0.1873], ["C", 0.3333, 0.1667, 0.1873], ["C", 0.5, 0.5, 0.1873], ["C", 0.6667, 0.8333, 0.1873], ["C", 0.5, 1.0, 0.1873], ["C", 0.6667, 0.3333, 0.1873], ["C", 0.8333, 0.6667, 0.1873], ["C", 0.8333, 0.1667, 0.1873], ["Si", 1.0, 0.5, 0.2307], ["Si", 0.1667, 0.8333, 0.2307], ["Si", 0.0, 0.0, 0.2307], ["Si", 0.1667, 0.3333, 0.2307], ["Si", 0.3333, 0.6667, 0.2307], ["Si", 0.3333, 0.1667, 0.2307], ["Si", 0.5, 0.5, 0.2307], ["Si", 0.6667, 0.8333, 0.2307], ["Si", 0.5, 1.0, 0.2307], ["Si", 0.6667, 0.3333, 0.2307], ["Si", 0.8333, 0.6667, 0.2307], ["Si", 0.8333, 0.1667, 0.2307], ["C", 0.1667, 0.6667, 0.2451], ["C", 0.3333, 0.0, 0.2451], ["C", 0.1667, 0.1667, 0.2451], ["C", 0.3333, 0.5, 0.2451], ["C", 0.5, 0.8333, 0.2451], ["C", 0.5, 0.3333, 0.2451], ["C", 0.6667, 0.6667, 0.2451], ["C", 0.8333, 0.0, 0.2451], ["C", 0.6667, 0.1667, 0.2451], ["C", 0.8333, 0.5, 0.2451], ["C", 0.0, 0.8333, 0.2451], ["C", 0.0, 0.3333, 0.2451], ["H", 0.1667, 0.6667, 0.2696], ["H", 0.3333, 0.0, 0.2696], ["H", 0.1667, 0.1667, 0.2696], ["H", 0.3333, 0.5, 0.2696], ["H", 0.5, 0.8333, 0.2696], ["H", 0.5, 0.3333, 0.2696], ["H", 0.6667, 0.6667, 0.2696], ["H", 0.8333, 0.0, 0.2696], ["H", 0.6667, 0.1667, 0.2696], ["H", 0.8333, 0.5, 0.2696], ["H", 0.0, 0.8333, 0.2696], ["H", 0.0, 0.3333, 0.2696], ["O", 0.9902, 0.0076, 0.961], ["O", 0.8217, 0.2317, 0.8961], ["Hf", 0.0441, 0.9776, 0.7518], ["O", 0.0629, 0.1427, 0.781], ["O", 0.171, 0.9627, 0.7847], ["O", 0.4843, 0.1267, 0.8993], ["O", 0.4929, 0.9994, 0.9619], ["O", 0.7071, 0.3945, 0.9074], ["Nb", 0.2659, 0.4715, 0.9308], ["O", 0.922, 0.3493, 0.7166], ["O", 0.1455, 0.3926, 0.7304], ["O", 0.4889, 0.3743, 0.8619], ["O", 0.5129, 0.771, 0.8531], ["Nb", 0.7936, 0.7164, 0.8108], ["O", 0.6474, 0.6303, 0.8402], ["O", 0.8788, 0.0236, 0.7319], ["O", 0.1739, 0.8542, 0.6655], ["O", 0.2705, 0.7956, 0.9107], ["O", 0.2467, 0.0222, 0.8442], ["O", 0.2986, 0.339, 0.9099], ["O", 0.324, 0.6547, 0.9631], ["O", 0.1265, 0.653, 0.7902], ["O", 0.6512, 0.3276, 0.9624], ["Nb", 0.7133, 0.8801, 0.7526], ["Hf", 0.2573, 0.8655, 0.8088], ["O", 0.1708, 0.7362, 0.8463], ["O", 0.1773, 0.4521, 0.7868], ["O", 0.0468, 0.865, 0.7159], ["O", 0.6665, 0.8378, 0.961], ["O", 0.2764, 0.5031, 0.8493], ["Hf", 0.0789, 0.6571, 0.9298], ["O", 0.8355, 0.5437, 0.7153], ["O", 0.4134, 0.8633, 0.7846], ["Hf", 0.468, 0.5777, 0.8684], ["O", 0.6427, 0.1364, 0.7175], ["O", 0.6827, 0.3442, 0.665], ["O", 0.8858, 0.3871, 0.7749], ["O", 0.0344, 0.0416, 0.6684], ["O", 0.3525, 0.1786, 0.6635], ["Hf", 0.6605, 0.5654, 0.7003], ["O", 0.0068, 0.5305, 0.6644], ["O", 0.4287, 0.6407, 0.9111], ["O", 0.5772, 0.2076, 0.7795], ["O", 0.9901, 0.5048, 0.963], ["Nb", 0.0642, 0.4949, 0.7548], ["Hf", 0.7653, 0.2446, 0.8077], ["O", 0.6282, 0.9843, 0.9153], ["Hf", 0.1469, 0.1105, 0.8192], ["O", 0.3459, 0.2711, 0.7962], ["O", 0.1275, 0.4972, 0.9133], ["O", 0.3077, 0.1548, 0.9621], ["O", 0.8639, 0.8264, 0.7706], ["O", 0.1718, 0.3366, 0.9643], ["Hf", 0.0214, 0.6802, 0.694], ["O", 0.5216, 0.5119, 0.6663], ["O", 0.949, 0.6612, 0.8969], ["O", 0.8206, 0.6541, 0.9622], ["O", 0.6692, 0.3081, 0.84], ["Hf", 0.4613, 0.1705, 0.8579], ["O", 0.6685, 0.7237, 0.7247], ["O", 0.1698, 0.163, 0.7234], ["O", 0.9462, 0.3571, 0.8357], ["O", 0.7616, 0.0817, 0.8355], ["O", 0.489, 0.4928, 0.9623], ["Hf", 0.5764, 0.9051, 0.8198], ["O", 0.9676, 0.8974, 0.8308], ["Hf", 0.1684, 0.1291, 0.9282], ["O", 0.3462, 0.683, 0.6658], ["O", 0.0092, 0.166, 0.9144], ["Hf", 0.2387, 0.3304, 0.7618], ["Hf", 0.6582, 0.512, 0.9375], ["O", 0.8064, 0.1549, 0.9607], ["Hf", 0.5448, 0.3766, 0.7711], ["O", 0.5394, 0.8678, 0.7316], ["Hf", 0.6579, 0.1921, 0.926], ["Hf", 0.512, 0.845, 0.6858], ["Hf", 0.226, 0.0403, 0.6939], ["Hf", 0.0546, 0.8236, 0.8663], ["O", 0.8506, 0.1797, 0.6673], ["O", 0.6497, 0.7887, 0.7944], ["O", 0.8317, 0.6702, 0.6669], ["Nb", 0.9039, 0.1494, 0.8708], ["O", 0.3465, 0.0248, 0.7271], ["O", 0.1296, 0.6506, 0.7278], ["O", 0.1437, 0.8109, 0.9626], ["O", 0.4994, 0.9976, 0.6642], ["O", 0.7181, 0.5461, 0.7869], ["Hf", 0.8175, 0.0024, 0.9321], ["Hf", 0.7178, 0.4971, 0.8671], ["O", 0.6689, 0.8399, 0.6647], ["O", 0.4685, 0.012, 0.8316], ["Hf", 0.0163, 0.2213, 0.6973], ["O", 0.6484, 0.5994, 0.8983], ["O", 0.695, 0.0444, 0.7776], ["Nb", 0.7413, 0.3231, 0.7046], ["O", 0.1576, 0.3374, 0.666], ["O", 0.8222, 0.9625, 0.8851], ["O", 0.8846, 0.637, 0.8386], ["Hf", 0.4426, 0.8273, 0.9311], ["O", 0.0818, 0.194, 0.8509], ["Hf", 0.132, 0.5297, 0.828], ["O", 0.5937, 0.3636, 0.7249], ["O", 0.1195, 0.9709, 0.8998], ["O", 0.4391, 0.4569, 0.749], ["Hf", 0.5049, 0.0294, 0.752]]}, "structure_after_r2scan": {"lattice_angstrom": [[9.228, 5.328, 0.0], [-9.228, 5.328, 0.0], [0.0, 0.0, 43.657]], "sites_fractional": [["Si", 0.0015, 0.5046, 0.627], ["Si", 0.1683, 0.8375, 0.6264], ["Si", 0.0023, 0.0097, 0.6299], ["Si", 0.1673, 0.3376, 0.628], ["Si", 0.3364, 0.6735, 0.6291], ["Si", 0.3343, 0.1717, 0.6271], ["Si", 0.5027, 0.504, 0.6294], ["Si", 0.6674, 0.8416, 0.6283], ["Si", 0.4963, 0.0048, 0.6266], ["Si", 0.6684, 0.339, 0.6269], ["Si", 0.8335, 0.6697, 0.6294], ["Si", 0.8359, 0.174, 0.6279], ["C", 0.1692, 0.6706, 0.6134], ["C", 0.3322, 0.0042, 0.6122], ["C", 0.1679, 0.1717, 0.6134], ["C", 0.3357, 0.505, 0.6152], ["C", 0.5005, 0.8388, 0.6131], ["C", 0.5017, 0.3382, 0.6135], ["C", 0.6681, 0.6726, 0.615], ["C", 0.8351, 0.0062, 0.6143], ["C", 0.6673, 0.1707, 0.614], ["C", 0.8342, 0.5047, 0.6131], ["C", 0.9996, 0.8387, 0.6151], ["C", 0.0014, 0.338, 0.6131], ["Si", 0.1675, 0.6671, 0.5701], ["Si", 0.3328, 0.0004, 0.5695], ["Si", 0.1665, 0.1671, 0.5703], ["Si", 0.3339, 0.5009, 0.5709], ["Si", 0.4999, 0.8339, 0.5701], ["Si", 0.5002, 0.3344, 0.5702], ["Si", 0.6669, 0.6676, 0.5709], ["Si", 0.8338, 0.0011, 0.5706], ["Si", 0.667, 0.1671, 0.5702], ["Si", 0.8333, 0.5009, 0.5701], ["Si", 0.9994, 0.8344, 0.5708], ["Si", 0.0002, 0.3338, 0.5701], ["C", 0.1667, 0.5, 0.5557], ["C", 0.3333, 0.8333, 0.5557], ["C", 0.1667, 1.0, 0.5557], ["C", 0.3333, 0.3333, 0.5557], ["C", 0.5, 0.6667, 0.5557], ["C", 0.5, 0.1667, 0.5557], ["C", 0.6667, 0.5, 0.5557], ["C", 0.8333, 0.8333, 0.5557], ["C", 0.6667, 1.0, 0.5557], ["C", 0.8333, 0.3333, 0.5557], ["C", 0.0, 0.6667, 0.5557], ["C", 0.0, 0.1667, 0.5557], ["Si", 0.1667, 0.5, 0.5124], ["Si", 0.3333, 0.8333, 0.5124], ["Si", 0.1667, 1.0, 0.5124], ["Si", 0.3333, 0.3333, 0.5124], ["Si", 0.5, 0.6667, 0.5124], ["Si", 0.5, 0.1667, 0.5124], ["Si", 0.6667, 0.5, 0.5124], ["Si", 0.8333, 0.8333, 0.5124], ["Si", 0.6667, 1.0, 0.5124], ["Si", 0.8333, 0.3333, 0.5124], ["Si", 0.0, 0.6667, 0.5124], ["Si", 0.0, 0.1667, 0.5124], ["C", 0.1667, 0.6667, 0.4979], ["C", 0.3333, 0.0, 0.4979], ["C", 0.1667, 0.1667, 0.4979], ["C", 0.3333, 0.5, 0.4979], ["C", 0.5, 0.8333, 0.4979], ["C", 0.5, 0.3333, 0.4979], ["C", 0.6667, 0.6667, 0.4979], ["C", 0.8333, 0.0, 0.4979], ["C", 0.6667, 0.1667, 0.4979], ["C", 0.8333, 0.5, 0.4979], ["C", 0.0, 0.8333, 0.4979], ["C", 0.0, 0.3333, 0.4979], ["Si", 0.1667, 0.6667, 0.4547], ["Si", 0.3333, 0.0, 0.4547], ["Si", 0.1667, 0.1667, 0.4547], ["Si", 0.3333, 0.5, 0.4547], ["Si", 0.5, 0.8333, 0.4547], ["Si", 0.5, 0.3333, 0.4547], ["Si", 0.6667, 0.6667, 0.4547], ["Si", 0.8333, 0.0, 0.4547], ["Si", 0.6667, 0.1667, 0.4547], ["Si", 0.8333, 0.5, 0.4547], ["Si", 0.0, 0.8333, 0.4547], ["Si", 0.0, 0.3333, 0.4547], ["C", 1.0, 0.5, 0.4404], ["C", 0.1667, 0.8333, 0.4404], ["C", 0.0, 0.0, 0.4404], ["C", 0.1667, 0.3333, 0.4404], ["C", 0.3333, 0.6667, 0.4404], ["C", 0.3333, 0.1667, 0.4404], ["C", 0.5, 0.5, 0.4404], ["C", 0.6667, 0.8333, 0.4404], ["C", 0.5, 1.0, 0.4404], ["C", 0.6667, 0.3333, 0.4404], ["C", 0.8333, 0.6667, 0.4404], ["C", 0.8333, 0.1667, 0.4404], ["Si", 1.0, 0.5, 0.397], ["Si", 0.1667, 0.8333, 0.397], ["Si", 0.0, 0.0, 0.397], ["Si", 0.1667, 0.3333, 0.397], ["Si", 0.3333, 0.6667, 0.397], ["Si", 0.3333, 0.1667, 0.397], ["Si", 0.5, 0.5, 0.397], ["Si", 0.6667, 0.8333, 0.397], ["Si", 0.5, 1.0, 0.397], ["Si", 0.6667, 0.3333, 0.397], ["Si", 0.8333, 0.6667, 0.397], ["Si", 0.8333, 0.1667, 0.397], ["C", 0.1667, 0.6667, 0.3826], ["C", 0.3333, 0.0, 0.3826], ["C", 0.1667, 0.1667, 0.3826], ["C", 0.3333, 0.5, 0.3826], ["C", 0.5, 0.8333, 0.3826], ["C", 0.5, 0.3333, 0.3826], ["C", 0.6667, 0.6667, 0.3826], ["C", 0.8333, 0.0, 0.3826], ["C", 0.6667, 0.1667, 0.3826], ["C", 0.8333, 0.5, 0.3826], ["C", 0.0, 0.8333, 0.3826], ["C", 0.0, 0.3333, 0.3826], ["H", 0.1667, 0.6667, 0.3581], ["H", 0.3333, 0.0, 0.3581], ["H", 0.1667, 0.1667, 0.3581], ["H", 0.3333, 0.5, 0.3581], ["H", 0.5, 0.8333, 0.3581], ["H", 0.5, 0.3333, 0.3581], ["H", 0.6667, 0.6667, 0.3581], ["H", 0.8333, 0.0, 0.3581], ["H", 0.6667, 0.1667, 0.3581], ["H", 0.8333, 0.5, 0.3581], ["H", 0.0, 0.8333, 0.3581], ["H", 0.0, 0.3333, 0.3581], ["Si", 0.9962, 0.4954, 1.0], ["Si", 0.1625, 0.8257, 0.9988], ["Si", 0.9994, 0.9971, 0.9991], ["Si", 0.1655, 0.3298, 0.0015], ["Si", 0.3301, 0.6621, 0.0006], ["Si", 0.3294, 0.1608, 0.9995], ["Si", 0.4959, 0.4957, 0.0003], ["Si", 0.6663, 0.83, 0.9987], ["Si", 0.4963, 0.9956, 0.9988], ["Si", 0.6621, 0.3268, 0.0009], ["Si", 0.8306, 0.6614, 0.9999], ["Si", 0.8295, 0.1623, 0.999], ["C", 0.1643, 0.6619, 0.0145], ["C", 0.33, 0.9945, 0.0134], ["C", 0.1642, 0.1624, 0.0145], ["C", 0.3319, 0.4976, 0.0149], ["C", 0.4987, 0.8299, 0.0133], ["C", 0.4963, 0.3291, 0.0142], ["C", 0.6643, 0.6633, 0.0138], ["C", 0.8324, 0.9973, 0.0134], ["C", 0.6637, 0.1616, 0.0139], ["C", 0.8296, 0.4951, 0.0146], ["C", 0.9975, 0.8298, 0.0133], ["C", 0.9965, 0.3284, 0.0137], ["Si", 0.1664, 0.666, 0.0575], ["Si", 0.3326, 0.9987, 0.057], ["Si", 0.166, 0.1654, 0.0576], ["Si", 0.3334, 0.4999, 0.058], ["Si", 0.4998, 0.8328, 0.0571], ["Si", 0.4992, 0.3325, 0.0575], ["Si", 0.6662, 0.6663, 0.0573], ["Si", 0.8333, 0.9996, 0.0571], ["Si", 0.6661, 0.1656, 0.0574], ["Si", 0.8327, 0.4992, 0.0576], ["Si", 0.9996, 0.8328, 0.0571], ["Si", 0.9989, 0.3321, 0.0574], ["C", 0.1667, 0.5, 0.072], ["C", 0.3333, 0.8333, 0.072], ["C", 0.1667, 1.0, 0.072], ["C", 0.3333, 0.3333, 0.072], ["C", 0.5, 0.6667, 0.072], ["C", 0.5, 0.1667, 0.072], ["C", 0.6667, 0.5, 0.072], ["C", 0.8333, 0.8333, 0.072], ["C", 0.6667, 1.0, 0.072], ["C", 0.8333, 0.3333, 0.072], ["C", 0.0, 0.6667, 0.072], ["C", 0.0, 0.1667, 0.072], ["Si", 0.1667, 0.5, 0.1153], ["Si", 0.3333, 0.8333, 0.1153], ["Si", 0.1667, 1.0, 0.1153], ["Si", 0.3333, 0.3333, 0.1153], ["Si", 0.5, 0.6667, 0.1153], ["Si", 0.5, 0.1667, 0.1153], ["Si", 0.6667, 0.5, 0.1153], ["Si", 0.8333, 0.8333, 0.1153], ["Si", 0.6667, 1.0, 0.1153], ["Si", 0.8333, 0.3333, 0.1153], ["Si", 0.0, 0.6667, 0.1153], ["Si", 0.0, 0.1667, 0.1153], ["C", 0.1667, 0.6667, 0.1298], ["C", 0.3333, 0.0, 0.1298], ["C", 0.1667, 0.1667, 0.1298], ["C", 0.3333, 0.5, 0.1298], ["C", 0.5, 0.8333, 0.1298], ["C", 0.5, 0.3333, 0.1298], ["C", 0.6667, 0.6667, 0.1298], ["C", 0.8333, 0.0, 0.1298], ["C", 0.6667, 0.1667, 0.1298], ["C", 0.8333, 0.5, 0.1298], ["C", 0.0, 0.8333, 0.1298], ["C", 0.0, 0.3333, 0.1298], ["Si", 0.1667, 0.6667, 0.173], ["Si", 0.3333, 0.0, 0.173], ["Si", 0.1667, 0.1667, 0.173], ["Si", 0.3333, 0.5, 0.173], ["Si", 0.5, 0.8333, 0.173], ["Si", 0.5, 0.3333, 0.173], ["Si", 0.6667, 0.6667, 0.173], ["Si", 0.8333, 0.0, 0.173], ["Si", 0.6667, 0.1667, 0.173], ["Si", 0.8333, 0.5, 0.173], ["Si", 0.0, 0.8333, 0.173], ["Si", 0.0, 0.3333, 0.173], ["C", 1.0, 0.5, 0.1873], ["C", 0.1667, 0.8333, 0.1873], ["C", 0.0, 0.0, 0.1873], ["C", 0.1667, 0.3333, 0.1873], ["C", 0.3333, 0.6667, 0.1873], ["C", 0.3333, 0.1667, 0.1873], ["C", 0.5, 0.5, 0.1873], ["C", 0.6667, 0.8333, 0.1873], ["C", 0.5, 1.0, 0.1873], ["C", 0.6667, 0.3333, 0.1873], ["C", 0.8333, 0.6667, 0.1873], ["C", 0.8333, 0.1667, 0.1873], ["Si", 1.0, 0.5, 0.2307], ["Si", 0.1667, 0.8333, 0.2307], ["Si", 0.0, 0.0, 0.2307], ["Si", 0.1667, 0.3333, 0.2307], ["Si", 0.3333, 0.6667, 0.2307], ["Si", 0.3333, 0.1667, 0.2307], ["Si", 0.5, 0.5, 0.2307], ["Si", 0.6667, 0.8333, 0.2307], ["Si", 0.5, 1.0, 0.2307], ["Si", 0.6667, 0.3333, 0.2307], ["Si", 0.8333, 0.6667, 0.2307], ["Si", 0.8333, 0.1667, 0.2307], ["C", 0.1667, 0.6667, 0.2451], ["C", 0.3333, 0.0, 0.2451], ["C", 0.1667, 0.1667, 0.2451], ["C", 0.3333, 0.5, 0.2451], ["C", 0.5, 0.8333, 0.2451], ["C", 0.5, 0.3333, 0.2451], ["C", 0.6667, 0.6667, 0.2451], ["C", 0.8333, 0.0, 0.2451], ["C", 0.6667, 0.1667, 0.2451], ["C", 0.8333, 0.5, 0.2451], ["C", 0.0, 0.8333, 0.2451], ["C", 0.0, 0.3333, 0.2451], ["H", 0.1667, 0.6667, 0.2696], ["H", 0.3333, 0.0, 0.2696], ["H", 0.1667, 0.1667, 0.2696], ["H", 0.3333, 0.5, 0.2696], ["H", 0.5, 0.8333, 0.2696], ["H", 0.5, 0.3333, 0.2696], ["H", 0.6667, 0.6667, 0.2696], ["H", 0.8333, 0.0, 0.2696], ["H", 0.6667, 0.1667, 0.2696], ["H", 0.8333, 0.5, 0.2696], ["H", 0.0, 0.8333, 0.2696], ["H", 0.0, 0.3333, 0.2696], ["O", 0.001, 0.0037, 0.9607], ["O", 0.8399, 0.2178, 0.8969], ["Hf", 0.0843, 0.9663, 0.7517], ["O", 0.1077, 0.1344, 0.7803], ["O", 0.2163, 0.9532, 0.7838], ["O", 0.5041, 0.1182, 0.8994], ["O", 0.4998, 0.9932, 0.961], ["O", 0.7298, 0.3879, 0.9089], ["Nb", 0.2884, 0.4669, 0.9311], ["O", 0.9316, 0.3235, 0.7185], ["O", 0.1584, 0.3524, 0.7287], ["O", 0.5206, 0.362, 0.861], ["O", 0.5451, 0.7573, 0.8518], ["Nb", 0.8325, 0.6961, 0.8106], ["O", 0.686, 0.6206, 0.8405], ["O", 0.9149, 0.9988, 0.7315], ["O", 0.1706, 0.8368, 0.6644], ["O", 0.2765, 0.7897, 0.9075], ["O", 0.2875, 0.0112, 0.8432], ["O", 0.3224, 0.3332, 0.9106], ["O", 0.3298, 0.6569, 0.962], ["O", 0.1741, 0.6426, 0.7871], ["O", 0.6533, 0.3194, 0.9628], ["Nb", 0.7484, 0.8383, 0.7494], ["Hf", 0.2998, 0.8528, 0.8074], ["O", 0.2083, 0.7186, 0.8437], ["O", 0.2245, 0.4413, 0.7833], ["O", 0.093, 0.8576, 0.7158], ["O", 0.6758, 0.8378, 0.9609], ["O", 0.3104, 0.4872, 0.8472], ["Hf", 0.0929, 0.6453, 0.9304], ["O", 0.8267, 0.4996, 0.7134], ["O", 0.4596, 0.8508, 0.7843], ["Hf", 0.4996, 0.5682, 0.8683], ["O", 0.6732, 0.0937, 0.7128], ["O", 0.6734, 0.342, 0.6651], ["O", 0.9314, 0.3783, 0.7777], ["O", 0.0044, 0.0346, 0.6672], ["O", 0.3361, 0.1656, 0.6642], ["Hf", 0.6338, 0.4962, 0.7009], ["O", 0.0014, 0.5127, 0.6643], ["O", 0.4465, 0.638, 0.9101], ["O", 0.6184, 0.1951, 0.7805], ["O", 0.9914, 0.4966, 0.963], ["Nb", 0.0955, 0.4759, 0.7532], ["Hf", 0.8035, 0.2315, 0.8093], ["O", 0.6406, 0.9771, 0.915], ["Hf", 0.1757, 0.0918, 0.8199], ["O", 0.3919, 0.2681, 0.7924], ["O", 0.1476, 0.4915, 0.9138], ["O", 0.319, 0.1535, 0.9624], ["O", 0.9096, 0.8034, 0.7712], ["O", 0.1815, 0.3382, 0.9642], ["Hf", 0.0084, 0.6606, 0.6933], ["O", 0.5159, 0.5011, 0.6668], ["O", 0.9699, 0.6495, 0.8958], ["O", 0.8193, 0.6462, 0.9621], ["O", 0.7106, 0.2997, 0.8419], ["Hf", 0.4989, 0.1608, 0.8571], ["O", 0.7152, 0.6874, 0.7242], ["O", 0.2393, 0.1394, 0.7261], ["O", 0.9869, 0.3407, 0.8373], ["O", 0.7999, 0.0691, 0.8362], ["O", 0.4935, 0.4925, 0.962], ["Hf", 0.6203, 0.8935, 0.819], ["O", 0.01, 0.8817, 0.8312], ["Hf", 0.1853, 0.1186, 0.9276], ["O", 0.3533, 0.6952, 0.6667], ["O", 0.0327, 0.1636, 0.9143], ["Hf", 0.2788, 0.3124, 0.7578], ["Hf", 0.662, 0.4976, 0.9382], ["O", 0.8167, 0.1532, 0.9606], ["Hf", 0.58, 0.3532, 0.7691], ["O", 0.5805, 0.8391, 0.7327], ["Hf", 0.6762, 0.1873, 0.927], ["Hf", 0.5063, 0.861, 0.6899], ["Hf", 0.2859, 0.0131, 0.6949], ["Hf", 0.102, 0.8119, 0.8672], ["O", 0.8467, 0.1933, 0.6663], ["O", 0.6894, 0.7741, 0.7924], ["O", 0.8346, 0.6572, 0.6673], ["Nb", 0.9378, 0.1484, 0.872], ["O", 0.3955, 0.9562, 0.7233], ["O", 0.1238, 0.6152, 0.7251], ["O", 0.151, 0.8052, 0.9618], ["O", 0.4787, 0.0037, 0.6645], ["O", 0.7446, 0.5248, 0.7867], ["Hf", 0.8311, 1.0, 0.9322], ["Hf", 0.7512, 0.4888, 0.8678], ["O", 0.6586, 0.8582, 0.6657], ["O", 0.512, 0.0026, 0.8307], ["Hf", 0.0144, 0.197, 0.6943], ["O", 0.667, 0.586, 0.8983], ["O", 0.7423, 0.0429, 0.7789], ["Nb", 0.7613, 0.2892, 0.6995], ["O", 0.1539, 0.3305, 0.6654], ["O", 0.8428, 0.9585, 0.8861], ["O", 0.9201, 0.6166, 0.8375], ["Hf", 0.4516, 0.824, 0.9291], ["O", 0.1125, 0.1743, 0.8515], ["Hf", 0.1693, 0.5124, 0.8248], ["O", 0.5979, 0.2901, 0.7235], ["O", 0.1441, 0.9648, 0.8985], ["O", 0.484, 0.4344, 0.7398], ["Hf", 0.5676, 0.019, 0.7537]]}, "definitions": "The barrier for holes is the channel's valence edge less the insulator's, and that for electrons is the insulator's conduction edge less the channel's. By our own rule, the glass's valence edge passes over one filled level for every 20 anions, which in oxides usually puts it 0.2 to 0.7 eV under the highest, and with nitrogen can put it further. Its conduction edge passes over up to as many empty levels that are spread over fewer than ten atoms.", "run_times": ["r²SCAN and HSE06 on the channel's crystal (8 atoms): 8 s on 16 vCPUs (Intel Xeon).", "melt, quench and vibrations of the glass with PET-MAD, 6 runs (93 atoms): 2,270 to 2,633 s each on 4 vCPUs (AMD EPYC).", "r²SCAN relaxation of the glass in the DFT code, 6 runs (93 atoms): 191 to 855 s each on 16 vCPUs (AMD EPYC, Intel Xeon).", "levels of the glass in the DFT code, once with HSE06 and twice with dielectric-dependent PBE0, 6 runs (93 atoms): 351 to 581 s each on 16 vCPUs (AMD EPYC).", "melt and quench of the insulator on the channel with PET-MAD, 10 runs (273 atoms): 1,448 to 2,198 s each on 16 vCPUs (AMD EPYC).", "r²SCAN relaxation of the stack in the DFT code, 10 runs (369 atoms): 221 to 509 s each on 16 vCPUs (AMD EPYC, Intel Xeon)."]}